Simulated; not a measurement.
{"formula": "BaRuO3", "space_group": "Pm-3m", "property": "magnetic ordering temperature, exchange couplings and magnons", "method": {"name": "r²SCAN linear response, with a classical Monte Carlo", "program": "The DFT code and UppASD 6.0.2"}, "notes": ["These values belong to the calculated collinear order, which may well not be the real one, and another order would have others.", "The spins are turned slightly, with all the electrons free to relax, and the energy is mapped on E = −Σ J e·e over pairs of unit vectors, so a positive J favours parallel spins.", "The Curie–Weiss temperature is much rougher than an ordering temperature, and can have the wrong sign where couplings compete.", "A coupling's neighbours are the number of such pairs that an atom of its first site has, on average.", "The remaining notes are on the crystal's structure and ground state.", "Without a U, r²SCAN can turn an insulating oxide or halide with moments into a metal.", "r²SCAN can give a metal moments that are too large, or that the real one lacks, and can choose the wrong order."], "caution": "Some of these results are doubtful; see the notes after them.", "values": {"curie_temperature_K": 438, "mean_field_temperature_K": 708, "curie_weiss_temperature_K": 708, "model_keeps_the_order": true, "magnon_bandwidth_meV": 505, "spin_wave_stiffness_meV_Å2": 342, "exchange_stiffness_pJ_per_m": 4.6, "mean_spins_with_what_they_induce_μB": {"Ru": 2.2}, "chief_couplings": [{"pair": "Ru–Ru", "distance_Å": 4.01, "neighbours": 6, "J_meV": 41.9}, {"pair": "Ru–Ru", "distance_Å": 5.68, "neighbours": 12, "J_meV": -5.8}, {"pair": "Ru–Ru", "distance_Å": 8.03, "neighbours": 6, "J_meV": -5.4}, {"pair": "Ru–Ru", "distance_Å": 8.98, "neighbours": 24, "J_meV": 1.3}]}, "measured": ["Measured: Curie temperature 60 K (cubic perovskite, synthesised at 18 GPa)."], "structure": {"cell": {"a": 4.014}, "sites": [["Ba", "1a", 0, 0, 0], ["Ru", "1b", 0.5, 0.5, 0.5], ["O", "3c", 0, 0.5, 0.5]], "relaxed_in": "r²SCAN", "starting_structure": "a calculated one from the Materials Project"}, "ground_state": {"method": "r²SCAN", "program": "dft", "energy_above_hull_meV_per_atom": 31, "magnetic_order": "ferromagnetic"}, "notes_on_the_results": {"notes": ["An oxide or a halide without a gap is often a false metal, whose couplings can be far from the real crystal's.", "In this calculation it is a metal. The moment on O (0.22 μB) counts as induced, and not as a spin. Induced moments are by Hirshfeld's partitioning.", "All of one atom's couplings add up to: Ru +183 meV. The model fades them out between 12 and 24 Å, and each sum is of the faded ones, though the chief couplings are given whole.", "In the model this order is stable against every small turn, so no spiral, canting or other order lies lower.", "Couplings that oppose this order cancel 39% of those that favour it. The Monte Carlo's figure is sensitive to errors in that share.", "The magnons are from linear spin-wave theory without anisotropy. The higher magnons would be broadened by the electrons' spin flips.", "The response is on a k-mesh of 1,372 points, with a smearing of 0.1 eV.", "A metal's distant couplings converge slowly. In our test on 142 metals of up to 16 atoms, by the force theorem, a k-mesh 1.5 times as fine, with the couplings faded out by 36 Å, changed the mean-field temperature by a median 1%. It changed those stiffnesses and magnon speeds that we would give as values by a median 3%, and one in ten by over 14%, and it reversed the order's stability against small turns in 9 of the metals.", "The remaining notes are on the crystal's structure and ground state.", "The crystal lies 31 meV per atom above another structure of this formula, one from the Materials Project in space group P6_3/mmc.", "The ground state leaves out spin–orbit coupling, which is strong on Ru, and can change or remove the moments, and with them the order and any gap."]}, "run_times": {"this_property": ["r²SCAN single point (5 atoms, 256 k-points, spin-polarised, light settings): 5 s on 4 vCPUs (AMD EPYC).", "r²SCAN single point with exchange couplings (5 atoms, 1,372 k-points, spin-polarised): 1.9 min on 4 vCPUs (Intel Xeon).", "UppASD, classical Heisenberg Monte Carlo temperature scan with the model's ground state and spin waves (1 spin and 447 couplings per cell, supercells of some thousands of spins): 7.2 min on 2 vCPUs (AMD EPYC).", "Together these used 22 vCPU-minutes."]}}